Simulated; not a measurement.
{"formula": "LaFe4As12", "space_group": "Im-3", "property": "magnetic ordering temperature, exchange couplings and magnons", "method": {"name": "r²SCAN linear response, with a classical Monte Carlo", "program": "The DFT code and UppASD 6.0.2"}, "notes": ["The spins are turned slightly, with all the electrons free to relax, and the energy is mapped on E = −Σ J e·e over pairs of unit vectors, so a positive J favours parallel spins.", "The Curie–Weiss temperature is much rougher than an ordering temperature, and can have the wrong sign where couplings compete.", "A coupling's neighbours are the number of such pairs that an atom of its first site has, on average."], "caution": "Some of these results are doubtful; see the notes after them.", "structure": {"cell": {"a": 8.307}, "sites": [["La", "2a", 0, 0, 0], ["Fe", "8c", 0.25, 0.25, 0.25], ["As", "24g", 0, 0.1554, 0.3444]], "relaxed_in": "r²SCAN", "starting_structure": "a calculated one from the Materials Project"}, "values": {"curie_temperature_K": 46, "mean_field_temperature_K": 51, "curie_weiss_temperature_K": 51, "model_keeps_the_order": true, "magnon_bandwidth_meV": 163, "mean_spins_with_what_they_induce_μB": {"Fe": 0.24}, "chief_couplings": [{"pair": "Fe–Fe", "distance_Å": 4.15, "neighbours": 6, "J_meV": 0.58}, {"pair": "Fe–Fe", "distance_Å": 5.87, "neighbours": 6, "J_meV": 0.83}, {"pair": "Fe–Fe", "distance_Å": 5.87, "neighbours": 6, "J_meV": -0.06}, {"pair": "Fe–Fe", "distance_Å": 7.19, "neighbours": 2, "J_meV": -0.28}, {"pair": "Fe–Fe", "distance_Å": 7.19, "neighbours": 6, "J_meV": 0.23}, {"pair": "Fe–Fe", "distance_Å": 8.31, "neighbours": 6, "J_meV": 0.27}, {"pair": "Fe–Fe", "distance_Å": 9.29, "neighbours": 12, "J_meV": 0.07}, {"pair": "Fe–Fe", "distance_Å": 9.29, "neighbours": 12, "J_meV": -0.02}, {"pair": "Fe–Fe", "distance_Å": 11.75, "neighbours": 6, "J_meV": 0.1}, {"pair": "Fe–Fe", "distance_Å": 11.75, "neighbours": 6, "J_meV": 0.01}]}, "measured": ["The measured magnetic order is ferromagnetic, at low temperature (quoted by Ding et al., arXiv:2007.02983, 2020).", "The measured Curie temperature is 5.2 K (quoted by Ding et al., arXiv:2007.02983, 2020).", "A real order can be non-collinear, or repeat over a longer distance than any of the few arrangements that are calculated.", "Measured: Curie temperature 5.2 K (filled skutterudite, polycrystal, resistivity and magnetization)."], "ground_state": {"method": "r²SCAN", "program": "dft", "energy_above_hull_meV_per_atom": 0, "magnetic_order": "ferromagnetic"}, "notes_on_the_results": {"notes": ["In this calculation it is a metal. The moment on La (0.12 μB) counts as induced, and not as a spin. Induced moments are by Hirshfeld's partitioning.", "All of one atom's couplings add up to: Fe +13.1 meV. The model fades them out between 12 and 24 Å, and each sum is of the faded ones, though the chief couplings are given whole.", "In the model this order is stable against every small turn, so no spiral, canting or other order lies lower.", "Moments this small change their size as they turn, which the model leaves out, so the temperatures may be wrong by a factor of two or more.", "The magnons are from linear spin-wave theory without anisotropy, and the stiffness D of ħω = Dq² is 1080 meV Å². That is an exchange stiffness A of 1.4 pJ/m. But the long waves depend too much on distant couplings for that to be given as a value. The higher magnons would be broadened by the electrons' spin flips. The model holds these small moments at a fixed size, so its magnons may be far off.", "The response is on a k-mesh of 343 points, with a smearing of 0.1 eV.", "A metal's distant couplings converge slowly. In our test on 142 metals of up to 16 atoms, by the force theorem, a k-mesh 1.5 times as fine, with the couplings faded out by 36 Å, changed the mean-field temperature by a median 1%. It changed those stiffnesses and magnon speeds that we would give as values by a median 3%, and one in ten by over 14%, and it reversed the order's stability against small turns in 9 of the metals.", "The remaining notes are on the crystal's structure and ground state.", "DFT often gives a metal weak moments that the real one lacks, so this one's may not be real.", "The ground state's Fermi level lies about 0.6 eV below a gap of about 0.5 eV, with 1 hole between them for every 17 atoms."]}, "run_times": {"this_property": ["r²SCAN single point (17 atoms, 4×4×4 k-mesh, spin-polarised, light settings): 11 s on 4 vCPUs (AMD EPYC).", "r²SCAN single point with exchange couplings (17 atoms, 7×7×7 k-mesh, spin-polarised): 5.4 min on 16 vCPUs (Intel Xeon).", "UppASD, classical Heisenberg Monte Carlo temperature scan with the model's ground state and spin waves (4 spins and 1,596 couplings per cell, supercells of some thousands of spins): 4.1 min on 2 vCPUs (AMD EPYC).", "Together these used 95 vCPU-minutes."]}}